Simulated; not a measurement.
{"material": "NaPt3O4", "space_group": "Pm-3n (223)", "method": "Plane-wave PAW DFT in our DFT code, on a perfect, fully ordered crystal, which may really be disordered, or stable only at another pressure or temperature. The main method, r²SCAN, relaxed it at 0 K within its space group, and searched its primitive cell for a lower electronic or magnetic state. Its Fermi surface is in r²SCAN, PBEsol, LAK (the meta-GGA of Lebeda, Aschebrock and Kümmel), HSE06 and r²SCAN with spin–orbit coupling, all from that structure and any moments, with no further search. Spin–orbit coupling is left out unless it's named. The interpolated bands were cut into sheets at a row of energies, for a thermal mean at 295 K, and Chambers's formula was summed over the electrons' semiclassical orbits on them, without magnetic breakdown. Except in any section on phonons, the scattering isn't calculated. Every state is assumed to have either the same mean free path λ or the same relaxation time, whose size then cancels from the weak-field Hall coefficient.", "definitions": "The Hall tensor R is that of E = (R B) × J, and is negative for electrons. Its mean is a third of its trace. The Hall density is 1/|eR|, from that mean, and counts the carriers only for a single round pocket. ρλ is the resistivity times an equal path, and its mean is that of the mean conductivity. The Hall mobility is the size of the mean R over the mean resistivity, so in an anisotropic metal it mixes directions. It's left out where the anisotropy is extreme, or puts it above the mobility for every choice of axes. The ballistic conductance is per area of the named plane. x lies along a, y in the plane of a and b, and z at right angles to both.", "tests": "Our tests, as shares of a Hall tensor's largest component (or of 0.5e-10 m³/C, if that is more), for assumed scattering: in the main method, finer meshes and sheets moved about 4,000 metals' tensors at 0 K by a median 0.3%, about one in 100 by over 10%, and the worst by 56%. Our own sum over the triangles stands in for the orbits where the usual sheets failed, where ρλ differs over tenfold between directions, or where the tensors at 0 and 295 K lie very far apart. In PBEsol, VASP with BoltzTraP2 repeated 131 cells of up to 8 atoms within a median 2.5% for equal paths and 5% for equal times, though a tenth were over about 20% off, and the worst 73%. The finer settings moved the mean transverse magnetoresistance at 100 T nm by a median 0.3% of itself and up to 20%, where it's over 0.001%. HSE06's k-mesh is twice as coarse as the others', and neither it nor the phonons' meshes were tested.", "lab_check": "Our Hall coefficients missed their lab check, which was fixed beforehand for equal paths. In 15 nonmagnetic compounds at room temperature, two of them silicides and none an aluminide, the main method's differed from the measured ones by a median 59%, with one sign wrong, and 5 of 14 elements' signs were wrong too. For equal times the compounds' differed by 57%, with no sign wrong. With the phonons' own scattering they differed by 39%, with no sign wrong, in the 14 that gave a value. Most of the measurements are of films or were read off figures, and three doubtful ones were left out. Other studies of three of our worst misses, which we looked for only afterwards, differ from those used by up to tenfold and lie nearer to ours, so these figures may overstate our errors up to twofold.", "doubts": ["Some of these results are doubtful; see the notes after them."], "with_the_phonons'_scattering": "Its phonons weren't calculated, so its stability is unchecked too.", "Hall_coefficient_at_295_K_for_assumed_scattering_1e-10_m3_C": {"r²SCAN": {"equal_mean_free_paths": 0.119, "equal_relaxation_times": 1.24}, "PBEsol": {"equal_mean_free_paths": -0.698, "equal_relaxation_times": 1.29}, "LAK": {"equal_mean_free_paths": 0.122, "equal_relaxation_times": 1.08}, "HSE06": {"equal_mean_free_paths": 0.172, "equal_relaxation_times": 1.09}, "r²SCAN with spin–orbit coupling": {"equal_mean_free_paths": -0.05, "equal_relaxation_times": 0.756}}, "its_mean_for_equal_paths": {"sign": "The methods disagree on its sign.", "range_across_methods_1e-10_m3_C": 0.87, "as_percent_of_their_mean_size": 370.0, "equal_times_give_the_opposite_sign_in": ["PBEsol"]}, "from_that_mean": {"r²SCAN": {"sign": "as of holes", "Hall_density_1e22_per_cm3": 52.4, "Hall_density_per_atom": 6.06, "Hall_mobility_for_each_nm_of_path_cm2_V_s": 0.0524}, "LAK": {"sign": "as of holes", "Hall_density_1e22_per_cm3": 51.3, "Hall_density_per_atom": 5.94, "Hall_mobility_for_each_nm_of_path_cm2_V_s": 0.0536}, "HSE06": {"sign": "as of holes", "Hall_density_1e22_per_cm3": 36.2, "Hall_density_per_atom": 4.19, "Hall_mobility_for_each_nm_of_path_cm2_V_s": 0.0749}}, "by_band_in_r²SCAN_for_equal_paths": {"about": "The bands near the Fermi level, upwards in energy, but for those with next to no part. Two that a screw axis sticks together on a face of the zone count as one.", "bands": [{"percent_of_the_conductivity": 9.3, "part_of_the_mean_Hall_coefficient_1e-10_m3_C": 1.6}, {"percent_of_the_conductivity": 46.0, "part_of_the_mean_Hall_coefficient_1e-10_m3_C": 1.76}, {"percent_of_the_conductivity": 44.8, "part_of_the_mean_Hall_coefficient_1e-10_m3_C": -3.25}]}, "magnetoresistance": {"about": "The rise of the resistivity in a field, in % and to no finer than 0.001, for equal paths. It depends only on the field times the path. A mean is over fields and currents along x, y and z. These values have no lab check.", "transverse_mean": {"r²SCAN": {"100 T nm": 1.4, "1000 T nm": 32.0}, "PBEsol": {"100 T nm": 1.6, "1000 T nm": 36.0}, "LAK": {"100 T nm": 1.4, "1000 T nm": 32.0}, "HSE06": {"100 T nm": 1.3, "1000 T nm": 33.0}, "r²SCAN with spin–orbit coupling": {"100 T nm": 1.0, "1000 T nm": 31.0}}, "longitudinal_mean": {"r²SCAN": {"100 T nm": 0.17, "1000 T nm": 1.9}, "PBEsol": {"100 T nm": 0.22, "1000 T nm": 2.6}, "LAK": {"100 T nm": 0.15, "1000 T nm": 1.6}, "HSE06": {"100 T nm": 0.16, "1000 T nm": 1.9}, "r²SCAN with spin–orbit coupling": {"100 T nm": 0.034, "1000 T nm": 0.49}}}, "Fermi_surface": {"r²SCAN": {"rho_lambda_1e-16_ohm_m2": 22.7, "mean_speed_1e5_m_s": 7.94, "ballistic_conductance_1e15_S_m2": {"(001)": 0.251, "(110)": 0.323, "(111)": 0.374}}, "PBEsol": {"rho_lambda_1e-16_ohm_m2": 21.8, "mean_speed_1e5_m_s": 6.74, "ballistic_conductance_1e15_S_m2": {"(001)": 0.271, "(110)": 0.338, "(111)": 0.386}}, "LAK": {"rho_lambda_1e-16_ohm_m2": 22.7, "mean_speed_1e5_m_s": 8.32, "ballistic_conductance_1e15_S_m2": {"(001)": 0.248, "(110)": 0.323, "(111)": 0.376}}, "HSE06": {"rho_lambda_1e-16_ohm_m2": 23.0, "mean_speed_1e5_m_s": 9.96, "ballistic_conductance_1e15_S_m2": {"(001)": 0.242, "(110)": 0.317, "(111)": 0.37}}, "r²SCAN with spin–orbit coupling": {"rho_lambda_1e-16_ohm_m2": 23.5, "mean_speed_1e5_m_s": 7.64, "ballistic_conductance_1e15_S_m2": {"(001)": 0.244, "(110)": 0.314, "(111)": 0.359}}}, "at_0_K": {"Hall_coefficient_1e-10_m3_C": {"r²SCAN": {"equal_mean_free_paths": 0.112, "equal_relaxation_times": 1.23}}, "largest_change_of_a_component_with_finer_meshes_and_sheets_in_r²SCAN": {"equal_mean_free_paths": {"1e-10_m3_C": 0.001, "percent_of_the_largest_component": 0.5}, "equal_relaxation_times": {"1e-10_m3_C": 0.003, "percent_of_the_largest_component": 0.2}}}, "copper_calculated_likewise": {"Hall_coefficient_at_295_K_1e-10_m3_C": {"with_the_phonons'_scattering": {"r²SCAN": -0.399, "PBEsol": -0.389, "RPBE": -0.477}, "equal_mean_free_paths": {"r²SCAN": -0.357, "PBEsol": -0.358, "LAK": -0.35, "HSE06": -0.375}, "equal_relaxation_times": {"r²SCAN": -0.452, "PBEsol": -0.453, "LAK": -0.444, "HSE06": -0.472}}, "transverse_magnetoresistance_at_100_T_nm_percent": {"r²SCAN": 0.027, "PBEsol": 0.027, "LAK": 0.027, "HSE06": 0.028}}, "structure_in_r²SCAN": {"conventional_cell": {"lengths_A": [5.6997, 5.6997, 5.6997], "angles_deg": [90.0, 90.0, 90.0]}, "primitive_vectors_A": [[5.6997, 0.0, 0.0], [0.0, 5.6997, 0.0], [0.0, 0.0, 5.6997]], "fractional_sites": [["Na", 0.0, 0.0, 0.0], ["Na", 0.5, 0.5, 0.5], ["Pt", 0.25, 0.0, 0.5], ["Pt", 0.75, 0.0, 0.5], ["Pt", 0.5, 0.25, 0.0], ["Pt", 0.5, 0.75, 0.0], ["Pt", 0.0, 0.5, 0.25], ["Pt", 0.0, 0.5, 0.75], ["O", 0.25, 0.25, 0.25], ["O", 0.75, 0.75, 0.25], ["O", 0.75, 0.25, 0.75], ["O", 0.25, 0.75, 0.75], ["O", 0.75, 0.75, 0.75], ["O", 0.25, 0.25, 0.75], ["O", 0.25, 0.75, 0.25], ["O", 0.75, 0.25, 0.25]]}, "notes_on_the_results": {"doubts": ["In HSE06 the program warned of a possible lower state, with a gap or unpaired spins, though true metals can get that warning too. None was searched for.", "In r²SCAN its bands' parts of the mean Hall coefficient for equal paths nearly cancel, so unequal scattering could change even its sign."]}, "run_times": ["r²SCAN relaxation of the crystal, with a search for lower electronic states, in our DFT code (16 atoms): 76 s on 32 vCPUs (AMD EPYC).", "r²SCAN Fermi sheets at 295 K, with their orbits in a magnetic field, in our DFT code (16 atoms): 112 s on 16 vCPUs (AMD EPYC).", "r²SCAN Fermi sheets at 0 K, with their orbits in a magnetic field, in our DFT code, 2 runs (16 atoms): 29 to 71 s each on 16 vCPUs (Intel Xeon).", "PBEsol Fermi sheets at 295 K, with their orbits in a magnetic field, in our DFT code (16 atoms): 213 s on 16 vCPUs (AMD EPYC).", "LAK Fermi sheets at 295 K, with their orbits in a magnetic field, in our DFT code (16 atoms): 68 s on 16 vCPUs (Intel Xeon).", "HSE06 Fermi sheets at 295 K, with their orbits in a magnetic field, in our DFT code (16 atoms): 162 s on 16 vCPUs (AMD EPYC).", "r²SCAN with spin–orbit coupling Fermi sheets at 295 K, with their orbits in a magnetic field, in our DFT code (16 atoms): 96 s on 16 vCPUs (Intel Xeon)."]}